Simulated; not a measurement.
{"formula": "AgGaTe2", "space_group": "P2_1/c", "property": "effective masses", "method": {"name": "r²SCAN+rVV10 without spin–orbit coupling or phonons, as the bare bands' conductivity masses, averaged over each edge's carriers at 300 K", "program": "The DFT code and BoltzTraP2 26.3.1", "known_error": "In our tests against HSE06 with spin–orbit coupling, r²SCAN's mean masses were 8% off for the electrons of 12 semiconductors and 13% off for the holes of nine, which were mostly too light."}, "notes": ["A carrier's mass is the harmonic mean over directions.", "The distance to the next band is the least at one k-point, among the states within 0.1 eV of the edge.", "Spin–orbit coupling on its heavy atoms can change the masses markedly.", "Coordinates of k are in the reciprocal axes of the conventional cell.", "The remaining notes are on the crystal's structure and ground state.", "r²SCAN+rVV10 puts Cu's and Ag's filled d levels too high, so such a compound's gap is typically 0.6 to 1.1 eV too narrow, and can close."], "caution": "Some of these results are doubtful; see the notes after them.", "values": {"electron_mass_mₑ": 0.11, "electron_masses_by_direction_mₑ": {"at 5° from a": 0.091, "at 5° from the normal to the ab plane": 0.11, "along b": 0.14}, "electron_density_of_states_mass_mₑ": 0.1, "effective_density_of_conduction_states_at_300_K_per_cm3": 8.4e+17, "conduction_bottom_at": "Γ", "distance_to_the_next_conduction_band_eV": 0.15, "hole_mass_mₑ": 1.1, "hole_masses_by_direction_mₑ": {"along b": 0.91, "at 11° from the normal to the ab plane": 0.99, "at 11° from a": 1.9}, "hole_density_of_states_mass_mₑ": 1.3, "effective_density_of_valence_states_at_300_K_per_cm3": 3.7e+19, "valence_top_at": "zone-boundary point k = (0.5, 0, 0)", "distance_to_the_next_valence_band_eV": 0.02}, "structure": {"cell": {"a": 8.365, "b": 8.196, "c": 7.517, "beta": 114.28}, "sites": [["Ag", "4e", 0.1181, 0.1088, 0.4298], ["Ga", "4e", 0.336, 0.6303, 0.5051], ["Te", "4e", 0.1596, 0.6601, 0.7262], ["Te", "4e", 0.3204, 0.1494, 0.8279]], "relaxed_in": "r²SCAN+rVV10", "starting_structure": "a calculated one from the Open Quantum Materials Database"}, "ground_state": {"method": "r²SCAN+rVV10", "program": "dft", "energy_above_hull_meV_per_atom": 44, "magnetic_order": "none"}, "notes_on_the_results": {"notes": ["With spin–orbit coupling the valence top is at Γ, so the holes' masses may differ from these.", "The remaining notes are on the crystal's structure and ground state.", "The crystal lies 44 meV per atom above another structure of this formula, a measured one (COD 1509354) in space group I-42d."]}, "run_times": {"this_property": ["r²SCAN+rVV10 single point with band energies, 6 runs (16 atoms, 48 k-points): from 15 s (bands at 40 k-points) to 40 s (bands at 320 k-points) on 16 vCPUs (AMD EPYC), summing to 3.2 min.", "BoltzTraP2, band interpolation and Boltzmann transport (16 atoms, 5 bands, 674 irreducible k-points): 15 s on 4 vCPUs (AMD EPYC).", "Together these used 52 vCPU-minutes."]}}